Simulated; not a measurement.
{"property": "hyperfine couplings of a paramagnetic defect, as ESR and ENDOR would see them", "host": "wurtzite AlN", "formula": "AlN", "defect": "Li on a site of Al next to an interstitial H", "symbol": "Li_Al–H_i", "charge": 1, "spin_S": "1", "method": "Every coupling is calculated by DFT, and not measured, in the plane-wave PAW program VASP 6.6.1 (a patched build), with the tensors as in Szász, Hornos, Marsman and Gali (Phys. Rev. B 88, 075202). Each is under its method's name: the screened hybrid HSE06; DD-PBE0, an unscreened hybrid with a share of 1/ε∞ = 0.236 of exact exchange (with ε∞ from r²SCAN in our DFT code); the meta-GGA r²SCAN; or the GGA PBEsol. With less exact exchange a trapped carrier tends to spread further. The cell has 160 sites, on r²SCAN's lattice from our DFT code, with the Γ point alone, a cutoff of 435 eV and the PAW files Al_GW, H, Li_sv_GW and N. The starting structure and the spin came from an earlier search over sites, shapes and spins, in r²SCAN and HSE06 in our DFT code. HSE06 relaxed it at that spin, aiming at forces under 0.05 eV/Å. Each method was then made self-consistent at that one structure and spin, from HSE06's orbitals. To show the one k-point's error, which is probably smaller in the hybrids, PBEsol was also run on a 2×2×2 Monkhorst–Pack mesh. The contact term includes VASP's perturbative term for the core's polarisation at N, which VASP finds with a GGA's potential in every method. It leaves out the frozen core's polarisation at Al. No zero-field splitting is given, since this method can't give one for spins on heavier atoms or on separate anions. The calculation is scalar-relativistic, with no spin–orbit coupling, and so has no g shift and no orbital term. It has no vibrations either. Nuclear spins, moments and abundances are from EasySpin's table, after Stone (IAEA INDC(NDS)-0658 and 0650).", "lab_check": "For nuclei other than transition-metal guests' own, the method passed its check against 73 measured couplings of 45 centres: HSE06's median error in a coupling's size was 7%, with 65 within 30%. DD-PBE0's was 7%, r²SCAN's 10% and PBEsol's 19%. HSE06's median error in 16 measured quadrupole couplings' sizes was 8%, and 58 of 71 centres had the point group of their source's model. Signs weren't checked, and many of the measured values were read from abstracts or from others' tables. Another 8 measured centres have no finished calculation.", "known_error": "In tests in HSE06 on a few centres, the largest coupling of the atom with the most spin changed by up to 7% in a cell twice as large (5 centres, in SiC, AlN, Si₃N₄ and HfO₂), by up to 3% with a higher cutoff and finer grids (9 centres), and by under 1% when relaxed further (10). In the first two of those tests, weaker couplings changed by up to 11% and 6%. All of those were at the Γ point. For five more centres in smaller cells of InGaZnO₄, In₂O₃ and ZnO, three of them at a mean-value point, the higher cutoff and finer grids changed none by over 4%. In narrower gaps the spin reaches further, and the errors are larger: for Se⁺ in Si, in PBEsol, 512 sites on a mesh changed the nearest Si's coupling by about 20%, and a weaker one by over a factor of two. Each PAW file was tested on a few small radicals or free ions, against all-electron X2C in PySCF in the same functional, with the coupling's operator by our own code. Each isotope below has VASP's error in a for the worst test with s-like spin, and for the worst with pure p or d spin, whose a comes from polarisation alone, where there was such a test. Those errors are percentages of the all-electron HSE06 value, and a positive one lies on the side away from zero. With p or d spin, much of r²SCAN's and PBEsol's difference from HSE06 in a is this error in the core's treatment, so b and the atoms' spins compare the functionals more fairly. The field gradients weren't tested in that way. Quadrupole couplings of B, Zn, Ga, Ge and In may be somewhat off. Searching 61 defects again, with three times the random moves, found a lower state at 7 of their 183 stable charges (4%).", "definitions": "Couplings are for H = S·A·I, with the state's whole spin S, and include the sign of the isotope's magnetic moment. The isotropic part a is the contact term. The axial part b is half of the dipolar principal value of largest size, so an axial tensor has a + 2b along its axis and a − b across it. At g = 2, 28.0 MHz splits a line by 1 mT. Vzz is the electric field gradient's principal value of largest size, and η is |Vxx − Vyy|/|Vzz|. In the methods other than HSE06, b and Vzz are from the principal values whose axes lie nearest to HSE06's. An atom's spin is the net spin, in electrons, of all the space that is nearer to it than to any other atom, so a vacancy's is shared among its neighbours. The parts by angular momentum are those within its PAW sphere, which misses much of a diffuse orbital and can take in some of a neighbour's. Places are in Å from the defect's middle. They and the axes are in the Cartesian frame of the primitive cell below. A small v is a vacancy.", "notes": ["Another state, with Sz = 0, was relaxed too, and in HSE06 lies 0.00 eV above this one, which is too close to tell which is the ground state. That one has opposed spins, and so is a mixture of spin states, whose own energies usually lie further apart.", "The quadrupole coupling of Al may be somewhat too small, through its PAW file.", "The quadrupole coupling of Li may be somewhat too large. "], "structure_in_HSE06": {"in_words": "One Li lies 0.86 Å from a 4-fold site of Al, with 4 N at 1.90 to 2.16 Å, 1 H at 1.91 Å and 3 Al at 2.50 to 2.54 Å. One H lies between the sites, with 1 N at 1.02 Å. Those two atoms are 1.91 Å apart.", "atoms_as_element_x_y_z_spin": ["Li 0.10 0.06 -0.95 0.09", "H -0.10 -0.06 0.95 0.01", "N 0.07 0.04 1.94 0.01", "N -1.52 -0.88 -0.71 0.06", "N 1.84 -0.97 -0.78 0.75", "N 0.08 2.08 -0.78 0.75", "N 0.08 0.04 -3.11 0.01", "Al -1.53 -0.88 2.45 0.00", "Al 1.66 -0.88 2.43 0.00", "Al 0.07 1.88 2.44 0.00", "Al -1.53 -0.89 -2.58 0.00", "Al 0.07 1.89 -2.71 0.00", "Al 1.67 -0.89 -2.71 0.00"]}, "spin_on_all_atoms_by_element": {"HSE06": {"Al": 0.0, "H": 0.01, "Li": 0.09, "N": 1.9}, "DD-PBE0": {"Al": 0.01, "H": 0.01, "Li": 0.09, "N": 1.9}, "r²SCAN": {"Al": 0.0, "H": 0.01, "Li": 0.08, "N": 1.92}, "PBEsol": {"Al": 0.04, "H": 0.01, "Li": 0.07, "N": 1.89}, "PBEsol on the mesh": {"Al": 0.04, "H": 0.01, "Li": 0.07, "N": 1.88}}, "isotopes": {"⁷Li": {"I": "3/2", "γ/2π_MHz/T": 16.548, "Q_barn": -0.04, "natural_abundance_percent": 92.41, "tests_on_radicals": {"with s-like spin": {"all_electron_a_in_HSE06_MHz": 385, "VASP's_error_percent": {"HSE06": -5, "r²SCAN": -7, "PBEsol": -4}}}}, "¹H": {"I": "1/2", "γ/2π_MHz/T": 42.577, "natural_abundance_percent": 99.9885, "tests_on_radicals": {"with s-like spin": {"all_electron_a_in_HSE06_MHz": 1440, "VASP's_error_percent": {"HSE06": 0, "r²SCAN": 1, "PBEsol": 0}}}}, "¹⁴N": {"I": "1", "γ/2π_MHz/T": 3.078, "Q_barn": 0.02044, "natural_abundance_percent": 99.632, "tests_on_radicals": {"with s-like spin": {"all_electron_a_in_HSE06_MHz": 127, "VASP's_error_percent": {"HSE06": 2, "r²SCAN": 13, "PBEsol": 5}}, "with pure p spin": {"all_electron_a_in_HSE06_MHz": 26.2, "VASP's_error_percent": {"HSE06": 6, "r²SCAN": 67, "PBEsol": 22}}, "VASP's_error_in_b_in_HSE06_percent": 3}}, "²⁷Al": {"I": "5/2", "γ/2π_MHz/T": 11.103, "Q_barn": 0.1466, "natural_abundance_percent": 100.0, "tests_on_radicals": {"with s-like spin": {"all_electron_a_in_HSE06_MHz": 640, "VASP's_error_percent": {"HSE06": -1, "r²SCAN": -5, "PBEsol": 0}}, "with pure p spin": {"all_electron_a_in_HSE06_MHz": -118, "VASP's_error_percent": {"HSE06": 4, "r²SCAN": 11, "PBEsol": -4}}, "VASP's_error_in_b_in_HSE06_percent": 0}}}, "about_the_shells": "No symmetry was imposed on the runs. The approximate point group has those of the crystal's operations that keep the nearby atoms within 0.07 Å (0.2 Å in a flexible network, if its bonds match), and the main spins and their couplings within 15%, in HSE06 or on a mesh if one was run. Spins and tensors are averaged over it, since the supercell and its k-point often have less symmetry than the defect. Where they split like nuclei by more than that, the group found is too low. A shell is the nuclei of one element that lie about as far from the defect's middle and whose principal values match within about 5% of the largest, by symmetry or by chance. Its values are their mean, and its place, neighbours and axis are those of one of them. Only the defect's own atoms, those with the most spin and the most strongly coupled are given, and none that lies nearly as close to the defect's image in the next cell. The values are for one frozen structure, whose spin can be gathered on fewer atoms than ESR finds. A real centre that hops or tunnels between like distortions shows their average, and one on another of the host's sites may differ.", "approximate_point_group": "Cs", "shells": [{"nucleus": "⁷Li", "count": 1, "role": "the defect's own", "place_Å": "0.10 0.06 -0.95", "from_the_nearest_atom_with_the_most_spin_Å": 2.03, "neighbours": "4 N at 1.90 to 2.16 Å, 1 H at 1.91 Å and 3 Al at 2.50 to 2.54 Å", "spin_on_each_atom": {"HSE06": 0.085, "DD-PBE0": 0.085, "r²SCAN": 0.076, "PBEsol": 0.066, "PBEsol on the mesh": 0.066}, "spin_in_its_sphere_in_HSE06": {"s": 0.002, "p": 0.012}, "isotropic_a_MHz": {"HSE06": 12.3, "DD-PBE0": 12.0, "PBEsol": -1.76, "PBEsol on the mesh": 0.24}, "axial_b_MHz": {"HSE06": 2.45, "DD-PBE0": 2.43, "r²SCAN": 2.15, "PBEsol": 1.65, "PBEsol on the mesh": 1.68}, "principal_values_in_HSE06_MHz": [17.2, 12.0, 7.76], "quadrupole_coupling_eQVzz/h_MHz": {"HSE06": 0.28, "DD-PBE0": 0.28, "r²SCAN": 0.24}, "η_in_HSE06": 0.65}, {"nucleus": "¹H", "count": 1, "role": "the defect's own", "place_Å": "-0.10 -0.06 0.95", "from_the_nearest_atom_with_the_most_spin_Å": 2.75, "neighbours": "1 N at 1.02 Å and 1 Li at 1.91 Å", "spin_on_each_atom": {"HSE06": 0.009, "DD-PBE0": 0.009, "r²SCAN": 0.007, "PBEsol": 0.009, "PBEsol on the mesh": 0.009}, "spin_in_its_sphere_in_HSE06": {"s": 0.001}, "isotropic_a_MHz": {"HSE06": 1.38, "DD-PBE0": 1.4, "r²SCAN": 1.58, "PBEsol": 0.56, "PBEsol on the mesh": 0.62}, "axial_b_MHz": {"HSE06": 1.64, "DD-PBE0": 1.63, "r²SCAN": 1.39, "PBEsol": 1.09, "PBEsol on the mesh": 1.1}, "principal_values_in_HSE06_MHz": [4.66, -1.67, 1.14]}, {"nucleus": "¹⁴N", "count": 2, "role": "the one with the most spin in HSE06", "place_Å": "1.84 -0.97 -0.78", "neighbours": "3 Al at 1.90 to 1.94 Å and 1 Li at 2.03 Å", "spin_on_each_atom": {"HSE06": 0.753, "DD-PBE0": 0.75, "r²SCAN": 0.695, "PBEsol": 0.564, "PBEsol on the mesh": 0.569}, "spin_in_its_sphere_in_HSE06": {"s": 0.017, "p": 0.497}, "isotropic_a_MHz": {"HSE06": 9.51, "DD-PBE0": 9.25, "r²SCAN": 19.6, "PBEsol": 6.07, "PBEsol on the mesh": 6.14}, "core's_part_of_a_in_HSE06_MHz": -17.4, "axial_b_MHz": {"HSE06": 17.6, "DD-PBE0": 17.6, "r²SCAN": 16.5, "PBEsol": 12.8, "PBEsol on the mesh": 12.9}, "principal_values_in_HSE06_MHz": [44.7, -8.19, -8.01], "axis_of_b_in_HSE06": "0.82 -0.41 -0.40", "quadrupole_coupling_eQVzz/h_MHz": {"HSE06": 5.67, "DD-PBE0": 5.65, "r²SCAN": 5.17, "PBEsol": 3.93, "PBEsol on the mesh": 3.99}, "η_in_HSE06": 0.05}, {"nucleus": "²⁷Al", "count": 4, "place_Å": "1.69 2.78 -0.06", "from_the_nearest_atom_with_the_most_spin_Å": 1.9, "neighbours": "4 N at 1.87 to 1.90 Å", "spin_on_each_atom": {"HSE06": -0.002, "DD-PBE0": -0.002, "r²SCAN": -0.004, "PBEsol": 0.001, "PBEsol on the mesh": 0.001}, "spin_in_its_sphere_in_HSE06": {"s": -0.003, "p": -0.005, "d": 0.004}, "isotropic_a_MHz": {"HSE06": -13.9, "DD-PBE0": -13.9, "r²SCAN": -13.6, "PBEsol": -10.6, "PBEsol on the mesh": -10.3}, "axial_b_MHz": {"HSE06": 0.54, "DD-PBE0": 0.55, "r²SCAN": 0.43, "PBEsol": 0.45, "PBEsol on the mesh": 0.44}, "principal_values_in_HSE06_MHz": [-14.7, -14.3, -12.9], "axis_of_b_in_HSE06": "0.79 0.43 0.43", "quadrupole_coupling_eQVzz/h_MHz": {"HSE06": 4.32, "DD-PBE0": 4.31, "r²SCAN": 3.77, "PBEsol": 3.26, "PBEsol on the mesh": 3.25}, "η_in_HSE06": 0.67}, {"nucleus": "²⁷Al", "count": 2, "place_Å": "1.67 -0.89 -2.71", "from_the_nearest_atom_with_the_most_spin_Å": 1.94, "neighbours": "4 N at 1.86 to 1.94 Å and 1 Li at 2.54 Å", "spin_on_each_atom": {"HSE06": 0.001, "DD-PBE0": 0.001, "r²SCAN": -0.001, "PBEsol": 0.003, "PBEsol on the mesh": 0.003}, "spin_in_its_sphere_in_HSE06": {"s": -0.003, "p": -0.003, "d": 0.005}, "isotropic_a_MHz": {"HSE06": -12.0, "DD-PBE0": -11.9, "r²SCAN": -12.2, "PBEsol": -9.47, "PBEsol on the mesh": -9.64}, "axial_b_MHz": {"HSE06": 0.96, "DD-PBE0": 0.96, "r²SCAN": 0.76, "PBEsol": 0.65, "PBEsol on the mesh": 0.67}, "principal_values_in_HSE06_MHz": [-13.1, -12.8, -10.0], "axis_of_b_in_HSE06": "0.18 -0.07 0.98", "quadrupole_coupling_eQVzz/h_MHz": {"HSE06": 8.98, "DD-PBE0": 8.97, "r²SCAN": 8.18, "PBEsol": 7.26, "PBEsol on the mesh": 7.28}, "η_in_HSE06": 0.37}, {"nucleus": "¹⁴N", "count": 2, "place_Å": "1.63 4.54 -0.68", "from_the_nearest_atom_with_the_most_spin_Å": 2.91, "neighbours": "4 Al at 1.87 to 1.90 Å", "spin_on_each_atom": {"HSE06": 0.05, "DD-PBE0": 0.051, "r²SCAN": 0.058, "PBEsol": 0.067, "PBEsol on the mesh": 0.061}, "spin_in_its_sphere_in_HSE06": {"s": 0.002, "p": 0.038}, "isotropic_a_MHz": {"HSE06": 1.48, "DD-PBE0": 1.44, "r²SCAN": 2.03, "PBEsol": 0.84, "PBEsol on the mesh": 0.91}, "core's_part_of_a_in_HSE06_MHz": -1.38, "axial_b_MHz": {"HSE06": 1.47, "DD-PBE0": 1.49, "r²SCAN": 1.68, "PBEsol": 1.79, "PBEsol on the mesh": 1.61}, "principal_values_in_HSE06_MHz": [4.42, 0.01, 0.0], "axis_of_b_in_HSE06": "0.52 0.85 0.01", "quadrupole_coupling_eQVzz/h_MHz": {"HSE06": 0.25, "DD-PBE0": 0.26, "r²SCAN": 0.3, "PBEsol": 0.34, "PBEsol on the mesh": 0.28}, "η_in_HSE06": 0.37}, {"nucleus": "¹⁴N", "count": 1, "place_Å": "-1.52 -0.88 -0.71", "from_the_nearest_atom_with_the_most_spin_Å": 3.37, "neighbours": "3 Al at 1.85 to 1.86 Å and 1 Li at 1.90 Å", "spin_on_each_atom": {"HSE06": 0.057, "DD-PBE0": 0.059, "r²SCAN": 0.097, "PBEsol": 0.147, "PBEsol on the mesh": 0.141}, "spin_in_its_sphere_in_HSE06": {"s": 0.002, "p": 0.042}, "isotropic_a_MHz": {"HSE06": 1.67, "DD-PBE0": 1.64, "r²SCAN": 3.3, "PBEsol": 2.14, "PBEsol on the mesh": 2.3}, "core's_part_of_a_in_HSE06_MHz": -1.49, "axial_b_MHz": {"HSE06": 1.01, "DD-PBE0": 1.04, "r²SCAN": 1.82, "PBEsol": 2.79, "PBEsol on the mesh": 2.7}, "principal_values_in_HSE06_MHz": [3.68, 1.24, 0.08], "axis_of_b_in_HSE06": "0.82 0.47 0.32", "quadrupole_coupling_eQVzz/h_MHz": {"PBEsol": 0.59, "PBEsol on the mesh": -0.38}, "η_in_HSE06": 0.35}, {"nucleus": "¹⁴N", "count": 2, "place_Å": "3.19 -3.56 -0.68", "from_the_nearest_atom_with_the_most_spin_Å": 2.92, "neighbours": "4 Al at 1.88 to 1.90 Å", "spin_on_each_atom": {"HSE06": 0.037, "DD-PBE0": 0.037, "r²SCAN": 0.042, "PBEsol": 0.049, "PBEsol on the mesh": 0.049}, "spin_in_its_sphere_in_HSE06": {"s": 0.001, "p": 0.028}, "isotropic_a_MHz": {"HSE06": 1.13, "DD-PBE0": 1.1, "r²SCAN": 1.48, "PBEsol": 0.62, "PBEsol on the mesh": 0.71}, "core's_part_of_a_in_HSE06_MHz": -1.01, "axial_b_MHz": {"HSE06": 1.11, "DD-PBE0": 1.11, "r²SCAN": 1.24, "PBEsol": 1.3, "PBEsol on the mesh": 1.29}, "principal_values_in_HSE06_MHz": [3.34, 0.03, 0.02], "axis_of_b_in_HSE06": "-0.49 0.87 -0.02", "quadrupole_coupling_eQVzz/h_MHz": {"HSE06": 0.14, "DD-PBE0": 0.14, "r²SCAN": 0.16, "PBEsol on the mesh": 0.18}, "η_in_HSE06": 0.43}], "agreement_between_methods": {"about": "Each is against HSE06. The overlap is 1 − Σ|s − s′|/Σ(|s| + |s′|) over all atoms, and is 1 where their spins are the same. The counts and the mean are over the shells above that have a principal value of 5 MHz or more in HSE06, and the mean is of the changes' sizes, in the principal value whose axis lies nearest to that of HSE06's largest. DD-PBE0 has nearly HSE06's share of exact exchange in this host, so their agreement is little test.", "DD-PBE0": {"overlap_of_the_atoms'_spins": 1.0, "shells_with_the_same_sign_of_a": "4 of 4", "same_strongest_shell": true, "mean_change_in_the_largest_principal_value_percent": 1}, "r²SCAN": {"overlap_of_the_atoms'_spins": 0.93, "shells_with_the_same_sign_of_a": "3 of 3", "same_strongest_shell": true, "mean_change_in_the_largest_principal_value_percent": 7}, "PBEsol": {"overlap_of_the_atoms'_spins": 0.8, "shells_with_the_same_sign_of_a": "3 of 4", "same_strongest_shell": true, "mean_change_in_the_largest_principal_value_percent": 42}}, "host_crystal": {"space_group": "P6_3mc", "primitive_cell_Å": ["3.1071 0.0000 0.0000", "-1.5536 2.6908 0.0000", "0.0000 0.0000 4.9789"], "supercell_matrix": [[-4, 0, 0], [1, -2, 2], [2, 5, 0]], "nearest_image_Å": 12.4}, "run_times": ["a rough start in PBEsol or PBEsol+U, an HSE06 relaxation, and the couplings in HSE06 and then in the three other methods, and in PBEsol on a mesh, in VASP (161 atoms): 4,262 s on 16 vCPUs (AMD EPYC).", "a rough start in PBEsol or PBEsol+U and an HSE06 relaxation of the other state, in VASP (161 atoms): 1,481 s on 16 vCPUs (Intel Xeon)."]}